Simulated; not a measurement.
{"formula": "C7H18N2", "space_group": "Cmc2_1", "property": "band gap", "method": {"name": "HSE06, without phonons or spin–orbit coupling, but for the values that name the coupling", "program": "dft", "known_error": "In our tests on crystals of molecules or rare-gas atoms, HSE06's gap was 2 to 4.6 eV narrower than our G₀W₀'s and 3.8 narrower than one measured band gap, though 0.3 above one edge of absorption."}, "notes": ["HSE06's band edges were sought on its k-mesh, at points where the ground state's bands lie at or near their edges, and where its own levels pointed to a narrower gap. So a place that symmetry doesn't fix is usually taken from those bands, and is only rough.", "Coordinates of k are in the reciprocal axes of the conventional cell."], "values": {"band_gap_eV": 6.12, "gap_type": "indirect", "valence_top_at": "zone-boundary point k = (1, 0, 0)", "conduction_bottom_at": "near k = (0, 0.46, 0.46)", "least_direct_gap_eV": 6.34, "least_direct_gap_at": "near k = (0.3, 0, 0)", "band_gap_with_spin_orbit_eV": 6.11}, "structure": {"cell": {"a": 22.661, "b": 6.306, "c": 5.414}, "sites": [["C", "4a", 0, 0.2123, 0], ["C", "8b", 0.056, 0.2938, 0.1229], ["C", "8b", 0.1125, 0.205, 0.012], ["C", "8b", 0.1675, 0.2808, 0.148], ["H", "4a", 0, 0.0384, 0.0046], ["H", "4a", 0, 0.2567, 0.8039], ["H", "8b", 0.0545, 0.2531, 0.3201], ["H", "8b", 0.0569, 0.4676, 0.1144], ["H", "8b", 0.111, 0.0313, 0.0178], ["H", "8b", 0.1158, 0.2491, 0.8163], ["H", "8b", 0.1624, 0.2471, 0.3457], ["H", "8b", 0.171, 0.4537, 0.1325], ["H", "8b", 0.2315, 0.2263, 0.8848], ["H", "8b", 0.2224, 0.0285, 0.0792], ["N", "8b", 0.2234, 0.1895, 0.0661]], "relaxed_in": "r²SCAN+rVV10", "starting_structure": "a measured one from the Crystallography Open Database"}, "ground_state": {"method": "r²SCAN+rVV10", "program": "dft", "energy_above_hull_meV_per_atom": 59, "band_gap_eV": 5.05, "magnetic_order": "none"}, "notes_on_the_results": {"notes": ["The gap with spin–orbit coupling is HSE06's, less the 0.01 eV that the coupling takes from the gap in r²SCAN on this structure.", "The remaining notes are on the crystal's structure and ground state.", "Its volume ends 10% smaller and its cell's c ends 7% shorter than in the measured structure from which it began. The calculation leaves out thermal and zero-point expansion."]}, "run_times": {"this_property": ["HSE06 single point with band energies (54 atoms, 12 k-points, bands at 7 k-points): 23 s on 16 vCPUs (AMD EPYC).", "r²SCAN single point (54 atoms, 32 k-points): 14 s on 4 vCPUs (AMD EPYC).", "r²SCAN single point (54 atoms, 96 k-points): 10 s on 16 vCPUs (AMD EPYC).", "r²SCAN single point with band energies, 3 runs (54 atoms, 32 k-points): from 9 s (bands at 47 k-points) to 13 s (bands at 32 k-points) on 16 vCPUs (AMD EPYC), summing to 31 s.", "r²SCAN+SOC single point with band energies (54 atoms, 32 k-points, with a search for the band edges over many further k-points): 65 s on 16 vCPUs (AMD EPYC).", "Together these used 35 vCPU-minutes.", "Of these, the runs added for a study of the band edges with spin–orbit coupling (methods run: r²SCAN, r²SCAN+SOC) used 29 vCPU-minutes.", "A calculation may also rest on runs that weren't added for it."]}}